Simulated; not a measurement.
{"formula": "Cr2WO6", "space_group": "P4_2/mnm", "property": "infrared spectrum", "method": {"name": "PBEsol+U (U = 2.8 eV on Cr and 6.2 eV on W), from the harmonic vibrations at Γ and the Born charges", "program": "dft", "known_error": "In our tests of r²SCAN on 200 measured infrared and Raman lines of 41 crystals, half of the frequencies were within 1.6% and nine in ten within 7%, soft ones worst, but no intensity was compared with a measurement; none of those tests was in PBEsol+U."}, "notes": ["By symmetry, the optical modes are 4A1g + 2B1g + 4B2g + 6Eg, seen in Raman spectra alone; 4A2u + 8Eu, seen in infrared spectra alone; and A1u + 2A2g + 5B1u + B2u, seen in neither.", "The lines are at their harmonic, transverse frequencies. Stability away from Γ wasn't calculated. Only some are described one by one, mostly the strongest. Intensities are areas, averaged over directions and for a mole of the formula as it's written. A relative one has the largest as 100, and is null where symmetry forbids the line. Brackets give the direction of the field that is absorbed. Only the main shares of the kinetic energy are given. A line with no motion named may still stretch bonds.", "The values leave out spin–orbit coupling.", "The remaining notes are on the crystal's structure and ground state.", "In our tests on oxides, the gap in r²SCAN with a U missed measured ones by 0.5 eV on average, and was about as often too wide as too narrow.", "r²SCAN+U can choose the wrong magnetic order, or give one to a crystal that really has none."], "caution": "Some of these results are doubtful; see the notes after them.", "structure": {"cell": {"a": 4.587, "c": 8.892}, "sites": [["Cr", "4e", 0, 0, 0.3351], ["W", "2a", 0, 0, 0], ["O", "4f", 0.2989, 0.2989, 0], ["O", "8j", 0.3048, 0.3048, 0.3396]], "relaxed_in": "r²SCAN+U (U = 1 eV on Cr and 3 eV on W)", "starting_structure": "a measured one from the Crystallography Open Database"}, "values": {"infrared_active_lines": 12, "strongest_line_cm-1": 607, "its_intensity_km_per_mol": 4113, "total_intensity_km_per_mol": 11315, "highest_polar_longitudinal_frequency_cm-1": 781, "lines": [{"frequency_cm-1": 97, "symmetry": "Eu (⊥ c)", "relative_intensity": 0, "raman_active": false, "kinetic_energy": "W 78%"}, {"frequency_cm-1": 244, "symmetry": "Eu (⊥ c)", "relative_intensity": 12, "raman_active": false, "kinetic_energy": "W 48%, Cr 28%, O 23%"}, {"frequency_cm-1": 285, "symmetry": "A2u (∥ c)", "relative_intensity": 13, "raman_active": false, "kinetic_energy": "W 49%, Cr 26%, O 25%"}, {"frequency_cm-1": 357, "symmetry": "Eu (⊥ c)", "relative_intensity": 33, "raman_active": false, "kinetic_energy": "Cr 56%, O 41%"}, {"frequency_cm-1": 449, "symmetry": "A2u (∥ c)", "relative_intensity": 68, "raman_active": false, "kinetic_energy": "O 58%, Cr 42%", "motion": "stretches Cr–O"}, {"frequency_cm-1": 460, "symmetry": "Eu (⊥ c)", "relative_intensity": 13, "raman_active": false, "kinetic_energy": "O 86%", "motion": "stretches Cr–O"}, {"frequency_cm-1": 540, "symmetry": "Eu (⊥ c)", "relative_intensity": 14, "raman_active": false, "kinetic_energy": "O 94%", "motion": "stretches W–O and Cr–O"}, {"frequency_cm-1": 607, "symmetry": "Eu (⊥ c)", "relative_intensity": 100, "raman_active": false, "kinetic_energy": "O 93%", "motion": "stretches W–O and Cr–O"}, {"frequency_cm-1": 693, "symmetry": "A2u (∥ c)", "relative_intensity": 12, "raman_active": false, "kinetic_energy": "O 97%", "motion": "stretches Cr–O and W–O"}, {"frequency_cm-1": 843, "symmetry": "B2g", "relative_intensity": null, "raman_active": true, "kinetic_energy": "O 98%", "motion": "stretches W–O and Cr–O"}], "all_absorbing_lines_cm-1": [97, 244, 285, 301, 334, 357, 449, 460, 537, 540, 607, 693], "their_relative_intensities": [0, 12, 13, 8, 1, 33, 68, 13, 1, 14, 100, 12]}, "ground_state": {"method": "r²SCAN+U", "program": "dft", "energy_above_hull_meV_per_atom": 0, "magnetic_order": "antiferromagnetic"}, "notes_on_the_results": {"notes": ["Perturbation theory here doesn't take r²SCAN+U with spin, so the crystal was relaxed again in PBEsol+U, with a U of 2.8 eV on Cr and 6.2 eV on W. These results are for that crystal, and the structure that is given is the one from which it began. The new cell is 0.4% smaller, and its gap on the k-mesh is 1.74 eV.", "The Born charges, as means over directions and each element's atoms, are 3.45 for Cr, 8.23 for W and −2.52 for O."]}, "run_times": {"this_property": ["PBEsol+U single point, 2 runs (18 atoms, spin-polarised): 26 s (75 k-points) and 67 s (192 k-points) on 4 vCPUs (Intel Xeon).", "PBEsol+U relaxation (18 atoms, 75 k-points, spin-polarised, 5 steps): 99 s on 4 vCPUs (Intel Xeon).", "PBEsol+U single point with band energies (18 atoms, 192 k-points, bands at 59 k-points, spin-polarised): 15 s on 16 vCPUs (AMD EPYC).", "PBEsol+U single point with band energies (18 atoms, 192 k-points, bands at 27 k-points, spin-polarised): 99 s on 4 vCPUs (Intel Xeon).", "PBEsol+U DFPT Γ-point phonons, permittivity and Born charges with their ground state (18 atoms, 72 k-points, 576-point k-mesh for the field's response in a reduced basis, spin-polarised): 9.8 min on 16 vCPUs (AMD EPYC).", "Together these used 3.0 vCPU-hours."]}}